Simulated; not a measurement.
{"formula": "YAg3Zn8", "space_group": "P3m1", "property": "Bader charges", "method": {"name": "r²SCAN, with Bader's analysis of the density", "program": "our DFT code", "known_error": "In our tests on over 100 crystals, our DFT code's and VASP's mean charges of an element differed by 0.01 e in the median, and by about 0.3 e at most, in perchlorates, where our DFT code's match a calculation with all the electrons."}, "notes": ["Sites are numbered by element in the order of the structure's list, and are given only where an element's atoms differ by 0.05 e or more.", "A Bader charge is not an oxidation state: in a salt it's usually smaller, and in an alloy it also counts how the atoms share the space.", "Our own script averages the atoms' charges, and gives any maximum of the density on a bond between two like atoms of a non-metal or metalloid to those atoms.", "Electrons between the atoms, as in an electride, count as an atom's unless the density has a maximum there."], "values": {"mean_charges_e": {"Y": 1.61, "Ag": -0.22, "Zn": -0.12}, "charges_of_unlike_sites_e": {"Ag1": -0.17, "Ag2": -0.11, "Ag3": -0.36, "Zn1": -0.01, "Zn2": -0.42, "Zn3": -0.16, "Zn4": -0.02}, "mean_basin_volumes_Å3": {"Y": 15.3, "Ag": 19.4, "Zn": 15.0}}, "structure": {"cell": {"a": 5.08, "c": 8.638}, "sites": [["Y", "1a", 0, 0, 0], ["Ag", "1a", 0, 0, 0.3697], ["Ag", "1b", "1/3", "2/3", 0.4991], ["Ag", "1b", "1/3", "2/3", 0.8543], ["Zn", "1c", "2/3", "1/3", 0.4443], ["Zn", "1c", "2/3", "1/3", 0.9371], ["Zn", "3d", 0.498, 0.502, 0.203], ["Zn", "3d", 0.8361, 0.1639, 0.6832]], "relaxed_in": "r²SCAN", "starting_structure": "a calculated one from the Alexandria database"}, "ground_state": {"method": "r²SCAN", "program": "our DFT code", "energy_above_hull_meV_per_atom": 82, "magnetic_order": "none"}, "run_times": {"this_property": ["Our DFT code, r²SCAN single point with Bader charges (12 atoms, 576 k-points): 83 s on 4 vCPUs (Intel Xeon)."]}}